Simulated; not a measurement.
{"film": "amorphous Ga–Zn oxide (Ga:Zn = 1:2)", "defect": "one added H", "method": "Plane-wave PAW DFT in VASP 6.6.1, with the potentials In_d, Ga_d_GW, Zn, O and H, at 450 eV, in a periodic amorphous cell of about 72 metal atoms, made self-consistent at the one k-point (¼, ¼, ¼). Each run begins with a rough one in PBEsol, which in a charged cell gives a BRMIX warning, as it starts from neutral atoms. Every run is a single point at a structure that r²SCAN relaxed in our DFT code, in a cell that a learned potential had quenched. A defect's structure is a minimum from a search about one site. It needn't be the lowest there, nor its charge the stable one. The cell has one defect for about 100 O, and a uniform background cancels any charge. Its O are matched to the perfect film's by the least movement, which also names any vacant site, and a distance from the defect is from the nearest of that site and its H. r²SCAN and LAK are meta-GGAs, and HSE06 is a screened hybrid. A shift is a core electron's binding energy, as XPS sees it, less its element's mean in the perfect cell. An initial-state shift has no hole, and is that of the depth of r²SCAN's 1s level, for the metals too. A shift with the hole comes from the cost in total energy of taking an electron from one atom's O 1s, In 3d, Ga 2p or Zn 2p shell and out of the cell, while the valence electrons relax, without spin, and the atoms and the other core electrons are held. That cost less the 1s level's depth is set against its mean over eight O, or two atoms of that metal, drawn at random from the perfect cell, and the difference is added to the initial-state shift. A defect's cell is aligned with the perfect one on the levels of the half of the atoms that lie furthest from the defect. The atoms described are any hydroxyl's O, the nearest metal to any H on metal and, where electrons are trapped, the nearby metal or pair of metals whose spheres gain most s electrons in r²SCAN. Beside an H, those must also match the metals that hold the electrons in our DFT code. If that leaves no O or no metal, the most changed one is added, which is that within 4 Å whose 1s level the defect moves most, up or down. In, Ga and Zn count as bonded to O within 2.65, 2.35 and 2.5 Å, and to H within 2.45, 2.2 and 2.25, and H to O within 1.3.", "film's_making": "The film is modelled by 7 cubic, periodic and stoichiometric cells of 156 atoms, with no surface and no hydrogen of their own. A learned potential cooled each from a melt, at 30 K/ps from 1,900 to 700 K, at no pressure. Most compositions were cooled more slowly, but those like this one then tend to crystallise. 1 more of this film's cells was dropped for beginning to crystallise. r²SCAN relaxed the cells to zero pressure, though a cube keeps a shear stress of about 1 GPa, and aged them: it put a vacancy (neutral, and +2) or a proton at each O, or a hydride beside each metal atom, relaxed, undid that and relaxed again, and kept any form that was over 0.04 eV lower with no O–O or metal–metal bond. A wider search can still find lower ones. A sputtered or ALD film isn't made so, and its structure may differ.", "known_errors": "An initial-state shift can have the wrong sign beside a defect: in our first 450 or so defects, r²SCAN's hole added 0.4 to 1.0 eV at a hydroxyl, and took 0.3 to 1.0 eV from a metal with trapped electrons, 0.2 ± 0.1 from a hydride's metal and 0.1 ± 0.2 from an O beside a vacancy. Beside a charged defect that was alone, with no free carriers, the shifts would be roughly 0.2 eV higher for each positive charge and lower for each negative one, which can be 100% of them, and that isn't added. The few drawn atoms leave the zero of the shifts with a hole unsure by about 0.04 eV, or 8% of a shift of 0.5 eV. In five defects' cells, a cutoff of 600 eV or four k-points moved r²SCAN's shifts by at most 0.01 eV, or 2% of their mean size. Between gases, such shifts were within about 5% of those of PySCF with all electrons, though each metal had only two or three gases. No larger cell was tried, and no second code has repeated a film.", "lab_check": "Against hydroxyls' measured O 1s shifts in eight crystalline hydroxides and oxyhydroxides, r²SCAN's were 14% (0.16 eV) off on average, mostly too small, which passes our bar of 25%. LAK's and HSE06's were 12% off. In amorphous InGaZnO₄, ZnGa₂O₄ and ZnAl₂O₄, seven separations of O 1s from a metal's line, less the same in that metal's own oxide, were 92% (0.23 eV) off in r²SCAN, which misses that bar, though the sources themselves scatter by 0.1 to 0.3 eV. The shifts of metal–metal bonds in GaSe and InSe had the right sign and were 33% too small, but are too few for a test. No shift at a vacancy or a hydride was checked.", "series": "XPS shifts: added H atoms in amorphous Ga–Zn oxide (Ga:Zn = 1:2)", "cell": {"name": "cell 3, site 124", "atoms_with_no_defect": "Ga24 Zn48 O84", "side_Å": 12.61, "film's_density_g/cm³": 5.14}, "charge": "−1", "hydrogen_is": "a hydroxyl", "atoms_within_4_Å_of_the_defect_or_described_below,_by_their_numbers_in_this_cell,_xyz_in_Å": "H 156: 0.00 0.00 0.00; O 124: 0.24 -0.82 0.48; O 90: -1.44 1.04 -0.58; Ga 17: 1.51 -1.61 -0.64; O 97: 1.20 1.38 -1.43; Zn 34: -0.66 -0.58 2.28; Ga 2: -2.60 -0.28 -0.02; Ga 13: -0.52 1.38 -2.21; Zn 52: -1.17 2.29 1.00; O 138: 0.65 -1.65 -2.23; O 110: -2.33 -1.31 1.58; O 76: -1.19 1.30 2.72; O 111: 3.14 -0.71 -0.83; O 114: -2.66 -1.79 -1.06; Zn 41: -1.09 -2.46 -2.15; Ga 14: 2.78 0.71 -2.06; O 149: 0.49 3.43 0.88; Zn 62: 1.00 3.33 -1.03; Zn 43: 3.41 0.28 1.18; Zn 24: 2.05 -0.20 3.05; O 74: 1.81 -3.26 0.17; Zn 59: -2.15 -3.07 0.56; O 154: -0.77 0.54 -3.78; O 150: 0.34 -1.21 3.74", "about_this_form": ["In r²SCAN this form's highest filled level lies over the conduction edge or within 0.3 eV of it, so in a larger cell the band may take its electrons.", "Its H is bonded as at charge +1, and metals nearby trap the two further electrons. Except in Ga-rich films with no In, such forms nearly always lie over their site's form at +1 in HSE06, even with the Fermi level at the conduction edge."], "atoms": [{"line": "O 1s of atom 124", "is": "a hydroxyl's O", "neighbours_(and_how_many_O_each_metal_has)": "Ga at 1.87 Å (4 O), Zn at 2.03 Å (4 O); H at 0.976 Å", "from_the_defect_Å": 0.98, "in_the_perfect_film": "Ga at 1.87 Å (4 O), Zn at 1.99 Å (4 O), Zn at 2.20 Å (4 O), Zn at 2.21 Å (4 O)", "moved_from_there_Å": 1.42, "initial-state_shift_in_r²SCAN_eV": 0.63, "of_which_the_change_from_the_perfect_film_eV": 0.24, "shift_with_the_hole_eV": {"r²SCAN": 1.17, "LAK": 1.32, "HSE06": 1.17}}, {"line": "Zn 2p of atom 43", "is": "a metal with a share of the trapped electrons", "neighbours": "O at 1.94, 2.11 and 2.26 Å; nearest metal Zn at 2.37 Å", "from_the_defect_Å": 3.62, "in_the_perfect_film": "O at 1.92, 1.96, 2.04 and 2.21 Å; nearest metal Zn at 2.84 Å", "moved_from_there_Å": 0.36, "s_electrons_gained_in_r²SCAN": 0.13, "initial-state_shift_in_r²SCAN_eV": 0.28, "of_which_the_change_from_the_perfect_film_eV": -0.43, "shift_with_the_hole_eV": {"r²SCAN": -0.5, "LAK": -0.5, "HSE06": -0.63}}, {"line": "Zn 2p of atom 24", "is": "a metal with a share of the trapped electrons", "neighbours": "O at 1.98, 2.10 and 2.16 Å; nearest metal Zn at 2.37 Å", "from_the_defect_Å": 3.68, "in_the_perfect_film": "O at 1.91, 1.99, 2.02 and 2.07 Å; nearest metal Zn at 2.62 Å", "moved_from_there_Å": 0.21, "s_electrons_gained_in_r²SCAN": 0.1, "initial-state_shift_in_r²SCAN_eV": 0.16, "of_which_the_change_from_the_perfect_film_eV": -0.27, "shift_with_the_hole_eV": {"r²SCAN": -0.69, "LAK": -0.71, "HSE06": -0.84}}], "other_atoms_within_4_Å": {"columns": "the atom (and its neighbours), its distance from the defect in Å, its initial-state shift in r²SCAN, and the change in that from the perfect film, in eV", "rows": ["O 90 (Ga2Zn) 1.87 0.68 0.15", "Ga 17 (4 O) 2.30 0.36 -0.15", "O 97 (Ga2Zn) 2.32 0.09 0.18", "Zn 34 (4 O) 2.45 0.05 -0.24", "Ga 2 (4 O) 2.61 0.40 0.10", "Ga 13 (4 O) 2.66 0.23 0.19", "Zn 52 (4 O) 2.76 0.45 0.15", "O 138 (GaZn2) 2.85 -0.24 -0.33", "O 110 (GaZn3) 3.11 0.25 -0.21", "O 76 (GaZn3) 3.24 0.22 0.00", "O 111 (Ga2Zn2) 3.32 0.69 -0.06", "O 114 (GaZn3) 3.38 0.39 0.03", "Zn 41 (4 O) 3.44 -0.06 -0.02", "Ga 14 (4 O) 3.53 0.01 0.02", "O 149 (GaZn3) 3.57 0.80 0.04", "Zn 62 (4 O) 3.62 0.32 0.12", "O 74 (Ga3) 3.73 0.88 0.02", "Zn 59 (5 O) 3.78 0.25 -0.05", "O 154 (GaZn2) 3.90 -0.16 0.13", "O 150 (Zn4) 3.95 -0.15 0.08"]}, "initial-state_shifts_in_r²SCAN_of_the_cell's_83_O_other_than_a_hydroxyl's": {"mean_change_from_the_perfect_film_of_the_11_within_4_Å_eV": 0.0, "greatest_eV": {"here": 0.93, "at_the_same_sites_in_the_perfect_film": 0.91}, "number_over_+0.8_eV": {"here": 4, "at_the_same_sites_in_the_perfect_film": 3}}, "rough_addition_to_the_shifts_beside_the_defect_if_it_were_alone,_with_no_background_or_free_carriers,_as_a_point_charge_in_the_film's_calculated_static_permittivity_eV": -0.26, "mean_seconds_for_one_hole_on_16_vCPUs,_with_the_last_two_starting_from_r²SCAN's_orbitals": {"the start in PBEsol": 198, "r²SCAN": 227, "LAK": 237, "HSE06": 2170}, "run_times": ["r²SCAN ground state, with core levels and field gradients, in VASP, 2 runs (156 to 157 atoms): 474 to 485 s each on 16 vCPUs (AMD EPYC).", "single points with a core hole in r²SCAN, then LAK, then HSE06, in VASP, 3 runs (157 atoms): 2,688 to 3,008 s each on 16 vCPUs (AMD EPYC, Intel Xeon).", "LAK ground state, with core levels and field gradients, in VASP (157 atoms): 1,144 s on 16 vCPUs (Intel Xeon).", "HSE06 ground state, with core levels and field gradients, in VASP (157 atoms): 2,467 s on 16 vCPUs (Intel Xeon)."]}